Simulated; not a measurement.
{"formula": "GaGeAsS", "space_group": "P3m1", "property": "dielectric response", "method": {"name": "r²SCAN perturbation theory for the field, and r²SCAN+rVV10 finite displacements for the vibrations, at 0 K", "program": "dft", "known_error": "In our tests against measurements, in r²SCAN, electronic permittivities of main-group and closed-shell compounds were typically 4% too high (65 crystals), and static ones under 20 were 4% off (85, mostly measured at room temperature)."}, "notes": ["In our tests on crystals that have gaps under 1.5 eV and no Pb or Bi, the electronic permittivity was up to 40% off.", "The indices and the reflectance, at normal incidence, hold well below the gap and above the vibrations, and the polarisability is by Clausius and Mossotti's relation. A single permittivity is a mean over directions, and the single index and the reflectance follow from the mean electronic permittivity. The principal indices are listed lowest first, and the birefringence is their spread.", "Tensors have x along a and y in the plane of a and b, and a Born tensor is that of the atom at its site's listed position, with a row for each direction of the field.", "The listed frequencies are harmonic, at Γ and transverse, with each degenerate set given once. Stability away from Γ wasn't calculated.", "The static permittivity is for a cell that keeps its shape, so it leaves out any part from a piezoelectric strain.", "The remaining notes are on the crystal's structure and ground state.", "The gap in r²SCAN+rVV10 is typically 20 to 30% too narrow, by our tests."], "caution": "Some of these results are doubtful; see the notes after them.", "structure": {"cell": {"a": 3.701, "c": 7.781}, "sites": [["Ga", "1a", 0, 0, 0], ["Ge", "1a", 0, 0, 0.3117], ["As", "1b", "1/3", "2/3", 0.4587], ["S", "1c", "2/3", "1/3", 0.8719]], "relaxed_in": "r²SCAN+rVV10", "starting_structure": "a calculated one from the Alexandria database"}, "values": {"static_permittivity": 10.0, "electronic_permittivity": 8.34, "ionic_permittivity": 1.66, "refractive_index": 2.89, "principal_refractive_indices": [2.552, 3.041, 3.041], "birefringence": 0.489, "reflectance_below_the_gap": 0.236, "electronic_polarisability_Å3_per_formula_unit": 15.6, "static_permittivity_tensor": [[11.6, 0, 0], [0, 11.6, 0], [0, 0, 6.86]], "electronic_permittivity_tensor": [[9.25, 0, 0], [0, 9.25, 0], [0, 0, 6.51]], "born_charges_e": [{"site": "Ga", "mean": 2.06, "tensor": [[2.48, 0, 0], [0, 2.48, 0], [0, 0, 1.24]]}, {"site": "Ge", "mean": 0.91, "tensor": [[1.29, 0, 0], [0, 1.29, 0], [0, 0, 0.13]]}, {"site": "As", "mean": -0.89, "tensor": [[-1.2, 0, 0], [0, -1.2, 0], [0, 0, -0.28]]}, {"site": "S", "mean": -2.08, "tensor": [[-2.57, 0, 0], [0, -2.57, 0], [0, 0, -1.1]]}], "infrared_active_frequencies_cm-1": [67, 164, 272, 279, 288, 333], "permittivity_that_each_adds": [0.0, 0.0, 0.01, 1.53, 0.07, 0.04], "other_optical_frequencies_cm-1": [], "highest_polar_longitudinal_frequency_cm-1": 336}, "ground_state": {"method": "r²SCAN+rVV10", "program": "dft", "energy_above_hull_meV_per_atom": 42, "magnetic_order": "none"}, "notes_on_the_results": {"notes": ["The least direct gap is only 1.16 eV in r²SCAN+rVV10, whose gaps are usually too narrow, so the electronic permittivity and the figures that grow with it may be too large. In our tests r²SCAN's ε∞ was 7% above measurement in GaAs, but 29% in Cu₂O, whose band edge has d states.", "Of the 1.66 that the ions add to the mean permittivity, 1.53 comes from the vibration at 279 cm⁻¹ (kinetic energy 58% S, 24% Ga and 10% Ge). The polar vibrations' mean frequency, weighted by what each adds and taken over inverse squares, is 280 cm⁻¹.", "The lowest optical vibration's kinetic energy is 43% Ga, 21% As, 20% Ge and 16% S, and the highest one's 36% Ga, 32% Ge and 23% S."]}, "run_times": {"this_property": ["r²SCAN+rVV10 finite-difference Γ-point phonons with their ground state (4 atoms, 243 k-points): 9 s on 16 vCPUs (AMD EPYC).", "r²SCAN DFPT permittivity and Born charges with their ground state (4 atoms, 243 k-points, 1,125-point k-mesh for the density and further k-points of its own for the field's response): 82 s on 4 vCPUs (AMD EPYC).", "Together these used 7.9 vCPU-minutes."]}}